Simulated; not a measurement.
{"formula": "Ca2Cu2As3", "space_group": "Cmcm", "property": "Bader charges", "method": {"name": "r²SCAN, with Bader's analysis of the density", "program": "our DFT code", "known_error": "In our tests on over 100 crystals, our DFT code's and VASP's mean charges of an element differed by 0.01 e in the median, and by about 0.3 e at most, in perchlorates, where our DFT code's match a calculation with all the electrons."}, "notes": ["Sites are numbered by element in the order of the structure's list, and are given only where an element's atoms differ by 0.05 e or more.", "A Bader charge is not an oxidation state: in a salt it's usually smaller, and in an alloy it also counts how the atoms share the space.", "Our own script averages the atoms' charges, and gives any maximum of the density on a bond between two like atoms of a non-metal or metalloid to those atoms.", "Electrons between the atoms, as in an electride, count as an atom's unless the density has a maximum there."], "values": {"mean_charges_e": {"Ca": 1.41, "Cu": 0.06, "As": -0.98}, "charges_of_unlike_sites_e": {"Ca1": 1.44, "Ca2": 1.37, "As1": -0.8, "As2": -1.06}, "mean_basin_volumes_Å3": {"Ca": 13.8, "Cu": 14.2, "As": 27.7}}, "structure": {"cell": {"a": 4.17, "b": 20.712, "c": 6.436}, "sites": [["Ca", "4c", 0, 0.0297, 0.25], ["Ca", "4c", 0, 0.8358, 0.25], ["Cu", "8f", 0, 0.3037, 0.558], ["As", "4c", 0, 0.2266, 0.25], ["As", "8f", 0, 0.4173, 0.056]], "relaxed_in": "r²SCAN", "starting_structure": "a calculated one from the Alexandria database"}, "ground_state": {"method": "r²SCAN", "program": "our DFT code", "energy_above_hull_meV_per_atom": 105, "magnetic_order": "none"}, "run_times": {"this_property": ["Our DFT code, r²SCAN single point with Bader charges (14 atoms, 336 k-points): 25 s on 16 vCPUs (Intel Xeon)."]}}